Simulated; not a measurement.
{"formula": "Y2Ti4Al3C3", "space_group": "C2/c", "property": "plasma frequency and Fermi velocity", "method": {"name": "r²SCAN", "program": "The DFT code and BoltzTraP2 26.3.1", "known_error": "In our tests on 28 metals, its plasma frequencies missed the measured ones by 13% in the median and were mostly too high, most of all in the magnets Fe and FeSn, at 1.7 and 2.6 times the measured."}, "notes": ["BoltzTraP2 interpolated the bands from 432 irreducible k-points. The sums over the Fermi surface are at 300 K, without spin–orbit coupling. The plasma frequency is Drude's, unscreened. All electrons are taken to have one mean free path λ, which isn't calculated. Correlations that make electrons heavier are left out."], "structure": {"cell": {"a": 9.614, "b": 5.56, "c": 14.356, "beta": 103.1}, "sites": [["Y", "8f", 0.0424, 0.0815, 0.8848], ["Ti", "8f", 0.1085, 0.4072, 0.0762], ["Ti", "8f", 0.2291, 0.4207, 0.4238], ["Al", "4e", 0, 0.4234, 0.25], ["Al", "8f", 0.2466, 0.162, 0.2502], ["C", "4c", 0.25, 0.25, 0], ["C", "8f", 0.0885, 0.2654, 0.5001]], "relaxed_in": "r²SCAN", "starting_structure": "a calculated one from the Open Quantum Materials Database"}, "values": {"plasma_frequency_eV": 2.42, "rms_fermi_velocity_1e5_m_per_s": 3.04, "resistivity_times_mean_free_path_1e-16_ohm_m2": 26.3, "lowest_plasma_frequency_eV": 1.37, "highest_plasma_frequency_eV": 2.87, "resistivity_times_mean_free_path_along_best_axis_1e-16_ohm_m2": 18.9, "resistivity_times_mean_free_path_along_worst_axis_1e-16_ohm_m2": 78.5}, "ground_state": {"method": "r²SCAN", "program": "dft", "energy_above_hull_meV_per_atom": 16, "magnetic_order": "none"}, "notes_on_the_results": {"notes": ["The plasma frequency is 2.87 eV at 3° from a, 2.72 along b and 1.37 at 3° from the normal to the ab plane, with a root mean square of 2.42. On their own k-mesh, these sums have 0.38 states per eV and atom at the Fermi level.", "The resistivity times λ is 18.9 × 10⁻¹⁶ Ω m² at 2° from a, 20.7 along b and 78.5 at 2° from the normal to the ab plane, with a harmonic mean of 26.3."]}, "run_times": {"this_property": ["r²SCAN single point with band energies, 5 runs (24 atoms, 120 k-points): from 18 s (bands at 61 k-points) to 56 s (bands at 432 k-points) on 16 vCPUs (AMD EPYC), summing to 3.6 min.", "BoltzTraP2, band interpolation and Boltzmann transport, 3 runs (24 atoms, 8 bands): from 3 s (61 irreducible k-points) to 3 s (432 irreducible k-points) on 4 vCPUs (AMD EPYC), summing to 9 s.", "Together these used 58 vCPU-minutes."]}}